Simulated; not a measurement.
{"material": "Hf0.5Zr0.5O2 with C on 3.12% of the anion sites and compensating vacancies on 3.12% of the O sites, stress-free", "series": ["Hf0.5Zr0.5O2 with n C on anion sites and n anion vacancies, in a cell of 32 formula units, stress-free: the number n changes", "Fluorite oxides with 2 C on anion sites and 2 anion vacancies, in a cell of 32 formula units, stress-free: the host changes"], "method": "Plane-wave PAW DFT in our DFT code, with static nuclei, in a neutral periodic cell of 32 formula units, Hf16Zr16C2O60. Structures were searched with the learned potential PET-MAD, which also proposed the steps, and relaxed on r²SCAN+rVV10's forces at the k-point (¼, ¼, ¼). Values in r²SCAN, PBEsol and LDA are each relaxed again in that functional, on its own lattice, and HSE06's are single points on the r²SCAN+rVV10 structures. Energies, gaps and charges are taken on four k-points that include Γ, after a search for lower electronic states, which also tries spin in the main method, and in the others if the gap is narrow. A gap is between the last filled and the first empty level there, a defect's included. The smooth cutoff is centred at 570 eV, or 510 eV in HSE06. The cell's edges are free and its angles held, but for the monoclinic phase's own. The polar phase's long axis is a, its polar and spacer layers alternate along b, and its polar axis is c. Space groups are those of the pure oxides. Each phase was tested for a plateau by relaxing its atoms further, towards 0.001 eV/Å, and then its cell if they moved, and any fall of over 0.5 meV per formula unit was kept. The cations are in one fixed quasi-random arrangement. Coordinations are Hoppe's effective ones, with their weighted bond lengths. PET-MAD tried each compensating vacancy or guest anion on each site in turn, separately in each stress-free phase. With several such vacancies that reaches only a few of their arrangements, so a phase's lowest one may lie several to tens of meV per formula unit under the one that is given. The search for the tetragonal phase leans against forms in which Hf and Zr lose their eighth bond, and of two searches for a sevenfold phase, one that keeps it whole is preferred to one that half collapses. Two cells' levels are lined up by the mean electrostatic potential at their O atoms. There is no vibrational, surface or interface energy.", "known_errors": ["The checks against measurements give mean differences, for r²SCAN+rVV10 unless another method is named. Our marks were set beforehand. A value's is in brackets, and changes between compositions or stresses have to be within 50% of their size, with 80% going the right way.", "The polar phase's lattice constants, against measured ones of HfO2 with Ce, Y or Zr and of ZrO2: 0.6% off on 16 values (mark 1%). This met our marks.", "The HSE06 gap, against a film of Hf0.5Zr0.5O2: 6% too high on 1 value (mark 10%). This met our marks.", "The tetragonal phase's energy over the monoclinic's at 0 K, against the heats of that change in hot HfO2 and ZrO2: 28% too high on 2 values (mark 30%); the change is 98% off. This missed our marks.", "Whether the dopants with which one lab found a high remanent polarisation (Y, La, Sr, Ba, Nd, Sm and Er) favour polar over monoclinic HfO2, at 6.25%, more than those with a low one (Al, Ga, In, Mg, Co and Ni): 42 of 42 pairs go the right way. This met our marks. The order within either group wasn't tested.", "Which way HfO2's phases move with more Y, Sr, Ba, Mg or Ce, against experiment: 5 of 6 go the right way. This met our marks. The wrong one is Mg's.", "Other dopants weren't checked, nor the effects of vacancies or strain.", "VASP's r²SCAN+rVV10 differs by 6% on 23 energies (of 36 meV per formula unit on average).", "In undoped crystals, on 33 energies (of 47 meV per formula unit on average), the differences from the RPA are 6% for r²SCAN+rVV10, 33% for r²SCAN, 13% for PBEsol, 35% for LDA and 50% for HSE06.", "A doped cell's stress-free phases are searched twice, the second time harder. So a lower form may remain.", "Another quasi-random arrangement of the dopants changed 84 energies between phases by 24% on average, and 28 meV per formula unit at most."], "doubts": ["Some of these results are doubtful; see the notes after them."], "energy_over_the_polar_phase_meV_per_formula_unit": {"monoclinic (P2₁/c)": {"r²SCAN+rVV10": -33.0, "r²SCAN": -50.0, "PBEsol": -50.5, "LDA": -36.5, "HSE06": -61.5, "methods_agree_on_the_sign": "yes"}, "antipolar orthorhombic (Pbca)": {"r²SCAN+rVV10": -7.6, "r²SCAN": -5.1, "PBEsol": -6.1, "LDA": -6.5, "HSE06": -4.1, "methods_agree_on_the_sign": "yes"}, "tetragonal (P4₂/nmc)": {"r²SCAN+rVV10": 3.6, "r²SCAN": 8.8, "PBEsol": 3.7, "LDA": -10.0, "HSE06": 7.5, "methods_agree_on_the_sign": "no"}, "non-polar orthorhombic (Pbcn)": {"r²SCAN+rVV10": 165.0, "r²SCAN": 129.1, "PBEsol": 151.6, "HSE06": 108.9, "methods_agree_on_the_sign": "yes among these, but there is no value in LDA"}}, "lowest_of_these": {"r²SCAN+rVV10": "monoclinic", "r²SCAN": "monoclinic", "PBEsol": "monoclinic", "LDA": "monoclinic", "HSE06": "monoclinic"}, "changes": {"from": "Hf0.5Zr0.5O2, stress-free", "the monoclinic (P2₁/c) phase's energy over the polar phase's, in meV per formula unit": {"r²SCAN+rVV10": 5.9, "r²SCAN": 5.7, "PBEsol": 5.9, "LDA": 7.7, "HSE06": 4.1, "methods_agree_on_the_sign": "yes"}, "the antipolar orthorhombic (Pbca) phase's energy over the polar phase's, in meV per formula unit": {"r²SCAN+rVV10": 9.2, "r²SCAN": 7.9, "PBEsol": 7.9, "LDA": 9.4, "HSE06": 6.4, "methods_agree_on_the_sign": "yes"}, "the tetragonal (P4₂/nmc) phase's energy over the polar phase's, in meV per formula unit": {"r²SCAN+rVV10": -50.3, "r²SCAN": -47.6, "PBEsol": -46.8, "LDA": -49.2, "HSE06": -46.7, "methods_agree_on_the_sign": "yes"}, "the non-polar orthorhombic (Pbcn) phase's energy over the polar phase's, in meV per formula unit": {"r²SCAN+rVV10": 76.7, "r²SCAN": 82.6, "PBEsol": 66.1, "HSE06": 89.4, "methods_agree_on_the_sign": "yes among these, but there is no value in LDA"}, "the polar phase's gap, in eV": {"r²SCAN+rVV10": -1.99, "r²SCAN": -1.95, "PBEsol": -1.78, "LDA": -1.83, "HSE06": -2.37, "methods_agree_on_the_sign": "yes"}, "the polar phase's last filled and first empty levels, in eV": {"HSE06": [1.85, -0.52]}}, "phases": {"polar orthorhombic (Pca2₁)": {"search": "PET-MAD relaxed 363 starts, of which 291 kept this phase, and r²SCAN+rVV10 refined 10.", "r²SCAN+rVV10": {"a_b_c_A": [5.224, 5.066, 5.086], "volume_per_cation_site_A3": 33.65, "by_element": {"Hf": {"coordination": 6.6, "bond_A": 2.131, "bader_charge_e": 2.69}, "Zr": {"coordination": 6.6, "bond_A": 2.15, "bader_charge_e": 2.65}, "C": {"coordination": 3.9, "bond_A": 2.167, "bader_charge_e": -1.97}, "O": {"coordination": 3.4, "bond_A": 2.139, "bader_charge_e": -1.36}}, "mean_anion_shifts_from_fluorite_A": {"tetragonal_along_a": 0.313, "polar_along_c": 0.242, "antipolar_along_c": 0.229}, "rms_shift_from_the_pure_phase_A": 0.16}, "r²SCAN": {"a_b_c_A": [5.241, 5.076, 5.1]}, "PBEsol": {"a_b_c_A": [5.215, 5.059, 5.078]}, "LDA": {"a_b_c_A": [5.168, 5.022, 5.038]}, "gap_eV": {"r²SCAN+rVV10": 2.59, "r²SCAN": 2.63, "PBEsol": 2.25, "LDA": 2.22, "HSE06": 3.35}, "lowest_sites_found": [{"what": "C", "bonded_sites": ["Hf", "Zr", "Zr", "Zr"], "nearest_vacancy_A": 2.5}, {"what": "anion vacancy", "bonded_sites": ["Hf", "Hf", "Zr"], "nearest_vacancy_A": 3.0}, {"what": "C", "bonded_sites": ["Hf", "Hf", "Zr"], "nearest_vacancy_A": 2.7}, {"what": "anion vacancy", "bonded_sites": ["Hf", "Hf", "Zr"], "nearest_vacancy_A": 3.0}]}, "monoclinic (P2₁/c)": {"search": "PET-MAD relaxed 251 starts, of which 247 kept this phase, and r²SCAN+rVV10 refined 6.", "r²SCAN+rVV10": {"a_b_c_A": [5.296, 5.125, 5.21], "angles_deg": [90.0, 90.0, 99.4], "volume_per_cation_site_A3": 34.88, "by_element": {"Hf": {"coordination": 6.6, "bond_A": 2.127, "bader_charge_e": 2.7}, "Zr": {"coordination": 6.5, "bond_A": 2.145, "bader_charge_e": 2.62}, "O": {"coordination": 3.4, "bond_A": 2.135, "bader_charge_e": -1.35}, "C": {"coordination": 3.9, "bond_A": 2.155, "bader_charge_e": -1.94}}}, "r²SCAN": {"a_b_c_A": [5.321, 5.144, 5.214], "angles_deg": [90.0, 90.0, 99.6]}, "PBEsol": {"a_b_c_A": [5.294, 5.124, 5.2], "angles_deg": [90.0, 90.0, 99.7]}, "LDA": {"a_b_c_A": [5.245, 5.082, 5.164], "angles_deg": [90.0, 90.0, 99.7]}, "gap_eV": {"r²SCAN+rVV10": 2.87, "r²SCAN": 2.88, "PBEsol": 2.54, "LDA": 2.5, "HSE06": 3.67}, "last_filled_and_first_empty_levels'_shifts_from_the_polar_phase_eV": {"HSE06": [-0.36, -0.03]}, "lowest_sites_found": [{"what": "C", "bonded_sites": ["Hf", "Zr", "Zr", "Zr"], "nearest_vacancy_A": 2.5}, {"what": "anion vacancy", "bonded_sites": ["Zr", "Zr", "Zr"], "nearest_vacancy_A": 4.0}, {"what": "C", "bonded_sites": ["Hf", "Zr", "Zr", "Zr"], "nearest_vacancy_A": 2.5}, {"what": "anion vacancy", "bonded_sites": ["Hf", "Hf", "Zr"], "nearest_vacancy_A": 4.0}]}, "antipolar orthorhombic (Pbca)": {"search": "PET-MAD relaxed 251 starts, of which 247 kept this phase, and r²SCAN+rVV10 refined 9.", "r²SCAN+rVV10": {"a_b_c_A": [5.218, 5.044, 5.09], "volume_per_cation_site_A3": 33.49, "by_element": {"Hf": {"coordination": 6.7, "bond_A": 2.136, "bader_charge_e": 2.7}, "Zr": {"coordination": 6.6, "bond_A": 2.151, "bader_charge_e": 2.64}, "O": {"coordination": 3.4, "bond_A": 2.141, "bader_charge_e": -1.36}, "C": {"coordination": 3.9, "bond_A": 2.168, "bader_charge_e": -1.95}}}, "r²SCAN": {"a_b_c_A": [5.229, 5.057, 5.104]}, "PBEsol": {"a_b_c_A": [5.21, 5.038, 5.082]}, "LDA": {"a_b_c_A": [5.169, 5.0, 5.041]}, "gap_eV": {"r²SCAN+rVV10": 2.55, "r²SCAN": 2.59, "PBEsol": 2.23, "LDA": 2.18, "HSE06": 3.28}, "last_filled_and_first_empty_levels'_shifts_from_the_polar_phase_eV": {"HSE06": [0.04, -0.02]}, "lowest_sites_found": [{"what": "C", "bonded_sites": ["Hf", "Hf", "Zr"], "nearest_vacancy_A": 2.7}, {"what": "anion vacancy", "bonded_sites": ["Hf", "Zr", "Zr"], "nearest_vacancy_A": 3.0}, {"what": "C", "bonded_sites": ["Hf", "Zr", "Zr", "Zr"], "nearest_vacancy_A": 2.5}, {"what": "anion vacancy", "bonded_sites": ["Hf", "Zr", "Zr"], "nearest_vacancy_A": 3.0}]}, "tetragonal (P4₂/nmc)": {"search": "PET-MAD relaxed 251 starts, of which 247 kept this phase, and r²SCAN+rVV10 refined 11.", "r²SCAN+rVV10": {"a_b_c_A": [5.142, 5.081, 5.085], "volume_per_cation_site_A3": 33.21, "by_element": {"Hf": {"coordination": 6.6, "bond_A": 2.138, "bader_charge_e": 2.71}, "Zr": {"coordination": 6.8, "bond_A": 2.172, "bader_charge_e": 2.65}, "O": {"coordination": 3.4, "bond_A": 2.154, "bader_charge_e": -1.36}, "C": {"coordination": 4.0, "bond_A": 2.162, "bader_charge_e": -1.98}}, "rms_shift_from_the_pure_phase_A": 0.17, "share_of_Hf_and_Zr_with_eight_bonds_of_those_that_vacancies_allow": 0.92}, "r²SCAN": {"a_b_c_A": [5.165, 5.098, 5.1]}, "PBEsol": {"a_b_c_A": [5.129, 5.073, 5.077]}, "LDA": {"a_b_c_A": [5.071, 5.03, 5.036]}, "gap_eV": {"r²SCAN+rVV10": 3.07, "r²SCAN": 3.08, "PBEsol": 2.67, "LDA": 2.6, "HSE06": 3.95}, "last_filled_and_first_empty_levels'_shifts_from_the_polar_phase_eV": {"HSE06": [-0.05, 0.55]}, "lowest_sites_found": [{"what": "C", "bonded_sites": ["Hf", "Zr", "Zr", "Zr"], "nearest_vacancy_A": 2.6}, {"what": "anion vacancy", "bonded_sites": ["Hf", "Hf", "Hf", "Zr"], "nearest_vacancy_A": 5.7}, {"what": "C", "bonded_sites": ["Hf", "Hf", "Zr", "Zr"], "nearest_vacancy_A": 2.6}, {"what": "anion vacancy", "bonded_sites": ["Hf", "Hf", "Hf", "Zr"], "nearest_vacancy_A": 5.7}]}, "non-polar orthorhombic (Pbcn)": {"search": "PET-MAD relaxed 627 starts, of which 39 kept this phase, and r²SCAN+rVV10 refined 7.", "r²SCAN+rVV10": {"a_b_c_A": [5.65, 4.961, 5.185], "volume_per_cation_site_A3": 36.33, "by_element": {"Hf": {"coordination": 5.6, "bond_A": 2.086, "bader_charge_e": 2.67}, "Zr": {"coordination": 5.7, "bond_A": 2.098, "bader_charge_e": 2.67}, "O": {"coordination": 2.9, "bond_A": 2.089, "bader_charge_e": -1.36}, "C": {"coordination": 3.7, "bond_A": 2.219, "bader_charge_e": -1.96}}}, "r²SCAN": {"a_b_c_A": [5.728, 4.941, 5.215]}, "PBEsol": {"a_b_c_A": [5.655, 4.952, 5.177]}, "gap_eV": {"r²SCAN+rVV10": 2.3, "r²SCAN": 2.3, "PBEsol": 2.03, "HSE06": 3.0}, "last_filled_and_first_empty_levels'_shifts_from_the_polar_phase_eV": {"HSE06": [0.17, -0.17]}, "lowest_sites_found": [{"what": "anion vacancy", "bonded_sites": ["Hf", "Hf", "Zr"], "nearest_vacancy_A": 5.6}, {"what": "anion vacancy", "bonded_sites": ["Hf", "Hf", "Zr"], "nearest_vacancy_A": 5.6}, {"what": "C", "bonded_sites": ["Hf", "Hf", "Zr"], "nearest_vacancy_A": 2.9}, {"what": "C", "bonded_sites": ["Hf", "Hf", "Zr"], "nearest_vacancy_A": 3.1}]}}, "r²SCAN+rVV10_structure_of_the_polar_phase": {"cell_A": [[10.448, 0.0, 0.0], [0.0, 10.131, 0.0], [0.0, 0.0, 10.173]], "fractional_positions": {"Hf": "0.0045 0.0169 0.0077; 0.0166 0.0094 0.4938; 0.9823 0.2404 0.7463; 0.0174 0.5046 0.5010; 0.9764 0.7259 0.2524; 0.2676 0.2444 0.5022; 0.2654 0.7429 0.4970; 0.4897 0.2446 0.2520; 0.4823 0.2434 0.7511; 0.5096 0.5069 0.9983; 0.5173 0.5100 0.5034; 0.4820 0.7409 0.2481; 0.7332 0.0105 0.7448; 0.7622 0.2458 0.9991; 0.7678 0.2418 0.4967; 0.7545 0.7459 0.0142", "Zr": "0.9926 0.2390 0.2485; 0.0114 0.5073 0.0016; 0.9942 0.7380 0.7389; 0.2519 0.0138 0.2582; 0.2300 0.0101 0.7494; 0.2568 0.2318 0.0083; 0.2356 0.5082 0.2505; 0.2345 0.5032 0.7544; 0.2594 0.7436 0.9959; 0.5176 0.0096 0.9971; 0.5205 0.0133 0.4954; 0.4841 0.7439 0.7489; 0.7524 0.0029 0.2359; 0.7309 0.5038 0.2517; 0.7354 0.5101 0.7552; 0.7635 0.7469 0.5022", "C": "0.1300 0.1143 0.1315; 0.8846 0.8696 0.1265", "O": "0.1240 0.1485 0.3862; 0.1337 0.1428 0.6258; 0.1121 0.1452 0.8700; 0.0669 0.4147 0.1796; 0.1844 0.4105 0.4312; 0.0672 0.4072 0.6778; 0.1800 0.4075 0.9344; 0.1269 0.6536 0.1276; 0.1171 0.6410 0.3790; 0.1372 0.6423 0.6253; 0.1100 0.6356 0.8738; 0.1723 0.9006 0.4127; 0.0682 0.9069 0.6648; 0.1412 0.8885 0.9149; 0.3970 0.1082 0.1297; 0.3741 0.1163 0.3799; 0.3846 0.1066 0.6270; 0.3619 0.1031 0.8786; 0.3171 0.3394 0.1846; 0.4339 0.3465 0.4306; 0.3167 0.3396 0.6798; 0.4322 0.3414 0.9258; 0.3803 0.6068 0.1246; 0.3666 0.6107 0.3753; 0.3854 0.6088 0.6246; 0.3606 0.6085 0.8761; 0.3151 0.8434 0.1689; 0.4263 0.8514 0.4159; 0.3155 0.8437 0.6716; 0.4205 0.8482 0.9212; 0.6376 0.1411 0.1223; 0.6223 0.1497 0.3739; 0.6340 0.1466 0.6237; 0.6153 0.1452 0.8729; 0.5643 0.4096 0.1762; 0.6824 0.4109 0.4325; 0.5664 0.4112 0.6826; 0.6829 0.4169 0.9334; 0.6290 0.6424 0.1289; 0.6117 0.6480 0.3785; 0.6378 0.6431 0.6287; 0.6055 0.6415 0.8767; 0.5856 0.8944 0.1634; 0.6844 0.9096 0.4188; 0.5718 0.9061 0.6670; 0.6808 0.9037 0.9126; 0.8794 0.1297 0.1196; 0.8731 0.1048 0.3711; 0.8836 0.1066 0.6211; 0.8631 0.1059 0.8729; 0.8156 0.3454 0.1773; 0.9329 0.3411 0.4325; 0.8140 0.3413 0.6779; 0.9255 0.3497 0.9181; 0.8735 0.5988 0.1298; 0.8642 0.6068 0.3778; 0.8883 0.6050 0.6273; 0.8640 0.6416 0.8798; 0.9289 0.8411 0.4230; 0.8247 0.8449 0.6812"}}, "notes_on_the_results": {"doubts": ["In LDA, the Pbcn phase relaxed to a structure nearer to the polar phase. It ended 0.16 Å rms from the pure polar phase, with 1 atom over 0.7 Å from its sites, and 6% of the way to another variant of it."]}, "run_times": ["one phase's search with PET-MAD, and its r²SCAN+rVV10 relaxations in our DFT code, 10 runs (94 atoms): 1,351 to 12,838 s each on 4 vCPUs (AMD EPYC).", "tighter r²SCAN+rVV10 relaxations of the phases in our DFT code, 5 runs (94 atoms): 67 to 105 s each on 8 vCPUs (AMD EPYC 9755).", "r²SCAN+rVV10 single points in our DFT code, with a search for lower electronic states and Bader charges (94 atoms): 678 s on 16 vCPUs (AMD EPYC).", "the phases, bands and saddle relaxed again in r²SCAN, in our DFT code, with steps from PET-MAD (94 atoms): 1,247 s on 8 vCPUs (AMD EPYC 9755).", "tighter r²SCAN relaxations of the phases in our DFT code (94 atoms): 437 s on 8 vCPUs (AMD EPYC 9755).", "r²SCAN single points in our DFT code, with a search for lower electronic states (94 atoms): 824 s on 8 vCPUs (AMD EPYC 9755).", "the phases, bands and saddle relaxed again in PBEsol, in our DFT code, with steps from PET-MAD (94 atoms): 935 s on 8 vCPUs (AMD EPYC 9755).", "tighter PBEsol relaxations of the phases in our DFT code (94 atoms): 266 s on 8 vCPUs (AMD EPYC 9755).", "PBEsol single points in our DFT code, with a search for lower electronic states (94 atoms): 207 s on 8 vCPUs (AMD EPYC 9755).", "the phases, bands and saddle relaxed again in LDA, in our DFT code, with steps from PET-MAD (94 atoms): 971 s on 8 vCPUs (AMD EPYC 9755).", "tighter LDA relaxations of the phases in our DFT code (94 atoms): 212 s on 8 vCPUs (AMD EPYC 9755).", "LDA single points in our DFT code, with a search for lower electronic states (94 atoms): 127 s on 8 vCPUs (AMD EPYC 9755).", "HSE06 single points in our DFT code, with a search for lower electronic states, 2 runs (94 atoms): 13 to 67 s each on one H100."]}